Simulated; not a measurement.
{"formula": "Tl2MoCl2F4", "space_group": "C2/m", "property": "Bader charges", "method": {"name": "r²SCAN+U (U = 2.7 eV on Mo), with Bader's analysis of the density", "program": "our DFT code", "known_error": "In our tests on over 100 crystals, our DFT code's and VASP's mean charges of an element differed by 0.01 e in the median, and by about 0.3 e at most, in perchlorates, where our DFT code's match a calculation with all the electrons."}, "notes": ["A Bader charge is not an oxidation state: in a salt it's usually smaller, and in an alloy it also counts how the atoms share the space.", "Our own script averages the atoms' charges, and gives any maximum of the density on a bond between two like atoms of a non-metal or metalloid to those atoms.", "The values leave out spin–orbit coupling.", "The remaining notes are on the crystal's structure and ground state.", "The gap in r²SCAN+U may be too narrow, but a U on Mo or W can also open a gap in a crystal that is really a metal.", "r²SCAN+U can choose the wrong magnetic order, or give one to a crystal that really has none."], "caution": "The crystal's structure or ground state is in some doubt; see the notes after the results.", "values": {"mean_charges_e": {"Tl": 0.85, "Mo": 2.46, "Cl": -0.64, "F": -0.72}, "mean_basin_volumes_Å3": {"Tl": 29.4, "Mo": 11.0, "Cl": 28.3, "F": 15.7}}, "structure": {"cell": {"a": 11.736, "b": 6.208, "c": 5.209, "beta": 94.07}, "sites": [["Tl", "4i", 0.3552, 0, 0.3362], ["Mo", "2a", 0, 0, 0], ["Cl", "4i", 0.1869, 0, 0.8158], ["F", "8j", 0.0536, 0.2249, 0.2369]], "relaxed_in": "r²SCAN+U (U = 2.7 eV on Mo)", "starting_structure": "a calculated one, made by putting other elements into a structure from the Materials Project or the Crystallography Open Database and relaxing it with the learned potential PET-OMat"}, "ground_state": {"method": "r²SCAN+U", "program": "our DFT code", "energy_above_hull_meV_per_atom": 0, "magnetic_order": "antiferromagnetic", "kind_of_order_is_decided_in_this_method": false}, "notes_on_the_results": {"notes": ["The remaining notes are on the crystal's structure and ground state.", "The magnetic order is undecided, since the lowest states are too close to rank with confidence.", "The gap depends on the order: in r²SCAN+U and on the same k-points, another state, with a net moment of 2.0 μB per formula unit, has a gap that is 0.09 eV narrower."]}, "run_times": {"this_property": ["Our DFT code, r²SCAN+U single point with Bader charges (18 atoms, 96 k-points, spin-polarised): 15 s on 16 vCPUs (AMD EPYC)."]}}